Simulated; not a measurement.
{"material": "amorphous Si₆₁H₃₉ at 1.882 g/cm³", "family": "covalent amorphous films", "design": {"base": "Si", "second": "H", "second_percent": 39, "third": null, "third_percent": 0, "fourth": null, "fourth_percent": 0, "packing": 89}, "nominal_atomic_percent": {"H": 39.0, "Si": 61.0}, "method": "One cell of this glass, which learned potentials quenched from the melt and DFT then relaxed. One cell's values scatter about the glass's. Springs hindered gas molecules from forming while it was hot, and where there is Si they also hinder any O from bonding to C or H. The density is an input. So fast a quench leaves far more dangling bonds than a real film has, and the composition may really crystallise or unmix. VASP then calculated the cells in r²SCAN+rVV10 at one k-point, without spin. A cell counts as relaxed if no force is over 0.15 eV/Å. A learned potential proposes how the ions follow a strain or a field, and directions in which it slides are pinned. That can leave one cell's modulus a fifth too high. The moduli are Voigt's averages, an upper bound. Neighbours are counted within 0.4 Å of the sum of their covalent radii but not across four-membered rings, and their means are over the atoms other than hydrogen. The mean bond length averages each kind of bond's median, and leaves out bonds to hydrogen. The formation energy is from the elements' crystals and molecules, whose runs had their own cutoff and k-meshes, with no correction. The electrons' responses are plain r²SCAN's. The spectrum is of independent electrons on a finer mesh, with the empty bands raised by HSE06's shift. The index is at 633 nm, from ε∞ in a finite field, with that spectrum's dispersion. A defect's absorption can pull a cell's index below √ε∞.", "check_against_measurements": {"summary": "Against measurements on deposited films, at their measured densities, this method's mean error, and its root-mean-square error in a change, were: Young's modulus 15% high and 31% (9 cases, and 4 with no value); index 31% high and 76% (10 cases, and 7 with no value); dielectric constant κ 4% low and 23% (13 cases, and 1 with no value). Over amorphous materials of all sorts, they were 1% high and 2% for 50 bond lengths, and 1% high and 13% for 53 coordination numbers. The index did no better than predicting no change. No formation energy or thermal conductivity was compared.", "properties": {"Young's modulus": {"bar": "missed, with an error in a change of 31%, against a bar of 22% and 143% for predicting no change", "least_change_taken_as_resolved": "37%"}, "dielectric constant κ": {"bar": "missed, with an error in a change of 23%, against a bar of 15% and 40% for predicting no change", "least_change_taken_as_resolved": "27%"}, "mean bond length": {"bar": "missed, with an error in a change of 2.7% among films, against a bar of 2% and 22% for predicting no change", "least_change_taken_as_resolved": "4%"}, "mean coordination number": {"bar": "missed, with an error in a change of 13% (15% among films), against a bar of 10% and 69% for predicting no change", "least_change_taken_as_resolved": "17%"}}, "failed": {"refractive index": "an error in a change of 76%, against a bar of 3.5% and 18% for predicting no change"}}, "atoms_in_the_cell": {"H": 54, "Si": 84}, "density_g_per_cm3": 1.882, "youngs_modulus_gpa": 58.811, "mean_coordination": 4.0, "mean_bond_length_angstrom": 2.346, "formation_energy_ev_per_atom": 0.18, "pressure_gpa": 0.919, "bulk_modulus_gpa": 37.67, "shear_modulus_gpa": 23.718, "hse06_gap_between_levels_at_gamma_ev": 0.579, "failures": ["It gave no response to a field. Its ε∞ was very uneven or far too large, as a level in the gap can make it, and is left out."], "structure_from_the_learned_potential": {"cubic_cell_side_angstrom": 12.866, "positions_angstrom": {"H": [[11.267, 4.409, 10.662], [7.29, 12.426, 10.308], [6.711, 2.138, 3.055], [7.897, 2.152, 11.028], [0.918, 1.174, 4.943], [3.647, 0.961, 10.878], [9.309, 10.374, 9.903], [10.711, 7.901, 10.21], [11.78, 9.822, 11.45], [1.092, 0.006, 12.511], [5.388, 3.871, 6.042], [4.55, 9.578, 6.162], [12.708, 2.402, 12.196], [2.883, 0.917, 4.92], [6.332, 4.255, 4.313], [10.107, 2.707, 0.419], [2.872, 11.39, 5.557], [11.794, 2.926, 9.229], [1.074, 7.454, 7.123], [9.417, 3.918, 9.211], [1.714, 11.75, 11.053], [5.674, 10.471, 9.563], [5.713, 5.932, 7.229], [3.049, 0.486, 7.237], [6.381, 10.473, 7.442], [5.143, 3.215, 8.851], [7.962, 0.105, 12.47], [4.416, 7.726, 7.165], [7.689, 4.69, 7.593], [8.583, 5.622, 6.044], [1.565, 3.64, 10.188], [11.486, 11.012, 7.897], [12.598, 6.29, 9.307], [6.253, 8.235, 6.508], [0.098, 4.564, 8.072], [4.21, 11.468, 7.634], [9.691, 4.003, 6.864], [5.388, 12.16, 9.278], [7.747, 8.651, 8.05], [12.142, 9.868, 9.464], [2.514, 11.17, 8.536], [12.747, 1.175, 8.024], [9.534, 0.941, 10.45], [3.127, 2.567, 8.377], [1.882, 2.461, 6.386], [9.917, 12.067, 8.893], [5.742, 1.358, 10.361], [2.627, 5.381, 8.34], [2.952, 4.617, 6.245], [7.677, 2.702, 8.07], [0.228, 7.347, 4.886], [11.193, 0.246, 6.73], [10.567, 0.766, 12.62], [10.617, 9.194, 7.112]], "Si": [[5.138, 10.819, 6.708], [5.523, 2.431, 0.277], [7.145, 8.256, 5.338], [4.069, 0.751, 12.292], [2.186, 12.258, 2.416], [1.636, 10.391, 11.644], [6.041, 7.146, 3.646], [12.8, 11.165, 4.918], [5.124, 2.433, 5.783], [9.605, 11.369, 5.004], [2.042, 4.131, 11.519], [5.067, 4.455, 1.478], [7.827, 10.369, 2.237], [3.836, 6.719, 4.294], [0.118, 3.658, 2.094], [7.907, 7.488, 8.965], [10.882, 3.283, 6.334], [6.458, 1.128, 1.98], [10.76, 7.677, 0.841], [9.121, 4.444, 2.94], [0.659, 5.896, 12.193], [10.733, 7.713, 7.032], [6.733, 5.602, 8.256], [10.617, 0.35, 1.182], [8.561, 7.964, 1.696], [12.723, 4.7, 6.607], [3.843, 9.714, 11.83], [8.487, 4.983, 11.998], [11.775, 5.43, 0.791], [3.139, 5.307, 2.549], [9.729, 6.688, 3.427], [9.861, 4.135, 0.745], [8.783, 10.085, 11.269], [5.9, 12.025, 4.96], [6.754, 4.932, 3.062], [7.249, 8.362, 10.963], [9.967, 4.914, 10.164], [2.026, 3.519, 3.481], [3.849, 7.968, 0.526], [1.029, 2.736, 0.186], [10.751, 9.674, 12.504], [1.944, 10.227, 5.685], [10.181, 2.601, 4.181], [3.963, 1.573, 7.668], [8.884, 0.66, 4.303], [5.219, 9.16, 10.079], [3.658, 1.816, 4.03], [1.798, 3.804, 5.765], [7.388, 6.899, 12.731], [2.134, 9.808, 8.063], [11.279, 11.643, 6.58], [7.009, 3.247, 11.49], [0.605, 9.304, 9.798], [11.472, 1.919, 8.188], [4.667, 12.674, 3.033], [5.552, 10.772, 1.867], [0.957, 8.415, 2.383], [5.182, 11.514, 12.536], [11.556, 11.096, 1.33], [7.658, 1.217, 7.937], [7.357, 11.868, 11.678], [1.942, 6.769, 1.074], [0.689, 7.027, 10.173], [11.136, 10.32, 3.512], [3.846, 8.227, 8.44], [11.56, 8.096, 2.958], [9.039, 6.968, 5.616], [7.558, 10.399, 4.548], [2.624, 8.703, 4.0], [4.051, 5.247, 11.0], [0.986, 10.51, 1.16], [4.556, 8.743, 2.593], [5.655, 0.722, 9.032], [8.473, 12.741, 2.105], [9.677, 0.653, 9.0], [10.143, 6.998, 9.167], [12.793, 6.982, 6.294], [5.713, 4.194, 9.806], [7.038, 1.032, 5.691], [2.815, 6.407, 9.405], [0.47, 0.298, 3.833], [2.049, 0.711, 0.534], [11.781, 1.733, 2.712], [5.19, 6.195, 12.816]]}}, "structure_relaxed_by_dft": {"cubic_cell_side_angstrom": 12.866, "positions_angstrom": {"H": [[11.26, 4.373, 10.716], [7.326, 12.382, 10.201], [6.776, 2.158, 3.036], [7.919, 2.18, 10.982], [0.916, 1.177, 4.94], [3.608, 0.953, 10.875], [9.348, 10.325, 9.856], [10.682, 7.876, 10.237], [11.783, 9.881, 11.469], [1.074, 12.853, 12.548], [5.394, 3.882, 6.053], [4.559, 9.586, 6.141], [12.742, 2.407, 12.188], [2.871, 0.961, 4.94], [6.356, 4.248, 4.345], [10.052, 2.678, 0.394], [2.874, 11.429, 5.59], [11.814, 2.951, 9.227], [1.082, 7.444, 7.183], [9.408, 3.87, 9.227], [1.681, 11.766, 11.032], [5.681, 10.481, 9.527], [5.675, 5.939, 7.247], [3.057, 0.465, 7.187], [6.407, 10.481, 7.436], [5.109, 3.213, 8.874], [7.936, 0.122, 12.393], [4.407, 7.735, 7.13], [7.67, 4.665, 7.559], [8.553, 5.628, 6.06], [1.617, 3.635, 10.181], [11.419, 11.031, 7.928], [12.583, 6.285, 9.306], [6.273, 8.229, 6.528], [0.041, 4.619, 8.107], [4.21, 11.45, 7.628], [9.678, 3.992, 6.893], [5.417, 12.135, 9.231], [7.762, 8.632, 8.052], [12.1, 9.835, 9.46], [2.542, 11.193, 8.567], [12.768, 1.169, 8.022], [9.528, 1.041, 10.48], [3.114, 2.553, 8.363], [1.809, 2.424, 6.39], [9.905, 12.104, 8.98], [5.732, 1.328, 10.363], [2.618, 5.368, 8.369], [2.933, 4.57, 6.309], [7.659, 2.738, 8.084], [0.279, 7.386, 4.921], [11.21, 0.28, 6.743], [10.625, 0.779, 12.6], [10.558, 9.181, 7.164]], "Si": [[5.155, 10.821, 6.703], [5.527, 2.399, 0.267], [7.171, 8.272, 5.359], [4.052, 0.733, 12.286], [2.177, 12.201, 2.439], [1.611, 10.404, 11.631], [6.057, 7.145, 3.664], [12.782, 11.159, 4.961], [5.131, 2.443, 5.779], [9.609, 11.386, 5.003], [2.076, 4.119, 11.522], [5.077, 4.444, 1.452], [7.864, 10.343, 2.226], [3.828, 6.766, 4.187], [0.162, 3.628, 2.096], [7.901, 7.461, 8.966], [10.874, 3.281, 6.352], [6.489, 1.12, 1.983], [10.785, 7.669, 0.824], [9.116, 4.429, 2.939], [0.674, 5.878, 12.181], [10.747, 7.706, 7.062], [6.726, 5.582, 8.241], [10.636, 0.351, 1.162], [8.568, 7.96, 1.678], [12.7, 4.711, 6.629], [3.823, 9.717, 11.799], [8.472, 4.982, 11.998], [11.783, 5.383, 0.767], [3.139, 5.296, 2.498], [9.713, 6.689, 3.433], [9.846, 4.109, 0.742], [8.789, 10.084, 11.223], [5.894, 12.045, 4.957], [6.747, 4.912, 3.071], [7.234, 8.375, 10.948], [9.968, 4.875, 10.173], [2.053, 3.533, 3.517], [3.84, 7.989, 0.522], [1.07, 2.718, 0.183], [10.73, 9.664, 12.491], [1.952, 10.257, 5.728], [10.184, 2.596, 4.19], [3.96, 1.558, 7.652], [8.872, 0.663, 4.293], [5.211, 9.172, 10.049], [3.675, 1.808, 4.019], [1.767, 3.787, 5.801], [7.392, 6.912, 12.718], [2.131, 9.833, 8.093], [11.249, 11.668, 6.605], [7.002, 3.237, 11.481], [0.582, 9.306, 9.795], [11.495, 1.921, 8.201], [4.683, 12.681, 3.027], [5.592, 10.812, 1.843], [0.956, 8.426, 2.383], [5.2, 11.507, 12.493], [11.527, 11.073, 1.331], [7.661, 1.248, 7.963], [7.362, 11.871, 11.594], [1.937, 6.78, 1.065], [0.675, 7.029, 10.171], [11.139, 10.315, 3.519], [3.84, 8.23, 8.412], [11.566, 8.087, 2.95], [9.051, 6.96, 5.632], [7.561, 10.417, 4.544], [2.632, 8.769, 4.005], [4.052, 5.281, 11.004], [0.95, 10.509, 1.139], [4.572, 8.762, 2.594], [5.653, 0.712, 9.021], [8.499, 12.739, 2.079], [9.674, 0.699, 9.036], [10.137, 6.965, 9.185], [12.813, 6.996, 6.318], [5.704, 4.199, 9.81], [7.052, 1.035, 5.709], [2.807, 6.428, 9.406], [0.471, 0.271, 3.846], [2.051, 0.679, 0.568], [11.796, 1.709, 2.72], [5.193, 6.219, 12.825]]}}, "run_times": ["melt and quenches on learned NEPs in LAMMPS, and an anneal on PET-MAD-S 1.6, 6 runs (138 to 139 atoms): 3,410 to 5,213 s each on 4 vCPUs (AMD EPYC, Intel Xeon).", "r²SCAN+rVV10 relaxation in VASP, 6 runs (138 to 139 atoms): 374 to 914 s each on 16 vCPUs (AMD EPYC, Intel Xeon).", "r²SCAN response to a field in VASP, 3 runs (138 to 139 atoms): 561 to 1,516 s each on 16 vCPUs (AMD EPYC, Intel Xeon).", "r²SCAN+rVV10 force constants in VASP, 3 runs (138 to 139 atoms): 618 to 719 s each on 16 vCPUs (AMD EPYC).", "r²SCAN+rVV10 elastic constants in VASP, 6 runs (138 to 139 atoms): 786 to 1,465 s each on 16 vCPUs (AMD EPYC, Intel Xeon).", "HSE06 levels in VASP, 4 runs (138 to 139 atoms): 72 to 414 s each on 16 vCPUs (AMD EPYC, Intel Xeon).", "r²SCAN optical spectrum in VASP, 4 runs (138 to 139 atoms): 305 to 407 s each on 16 vCPUs (AMD EPYC, Intel Xeon).", "r²SCAN response to a field in VASP, with no result: 60 s on 16 vCPUs (AMD EPYC)."]}